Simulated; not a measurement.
{"formula": "Ca8N4Se", "space_group": "F-43m", "property": "Bader charges", "method": {"name": "r²SCAN, with Bader's analysis of the density", "program": "our DFT code", "known_error": "In our tests on over 100 crystals, our DFT code's and VASP's mean charges of an element differed by 0.01 e in the median, and by about 0.3 e at most, in perchlorates, where our DFT code's match a calculation with all the electrons."}, "notes": ["Sites are numbered by element in the order of the structure's list, and are given only where an element's atoms differ by 0.05 e or more.", "A Bader charge is not an oxidation state: in a salt it's usually smaller, and in an alloy it also counts how the atoms share the space.", "Our own script averages the atoms' charges, and gives any maximum of the density on a bond between two like atoms of a non-metal or metalloid to those atoms."], "structure": {"cell": {"a": 10.618}, "sites": [["Ca", "16e", 0.1467, 0.1467, 0.1467], ["Ca", "16e", 0.6078, 0.6078, 0.6078], ["N", "16e", 0.3759, 0.3759, 0.3759], ["Se", "4a", 0, 0, 0]], "relaxed_in": "r²SCAN", "starting_structure": "a calculated one from the Alexandria database"}, "values": {"mean_charges_e": {"Ca": 1.36, "N": -2.09, "Se": -1.59}, "charges_of_unlike_sites_e": {"Ca1": 1.39, "Ca2": 1.34}, "mean_basin_volumes_Å3": {"Ca": 16.2, "N": 24.7, "Se": 46.7}, "electrons_outside_the_atoms_per_formula_unit": 0.95}, "ground_state": {"method": "r²SCAN", "program": "our DFT code", "energy_above_hull_meV_per_atom": 82, "magnetic_order": "none"}, "notes_on_the_results": {"notes": ["The density has maxima away from the nuclei, whose 0.95 electrons per formula unit belong to no atom.", "The basins leave out 8% of the cell, where the density is under 0.001 electrons per bohr³ or belongs to no atom.", "The remaining notes are on the crystal's structure and ground state.", "At its size, the gap in r²SCAN is typically 20 to 40% too narrow, by our tests, and can be under half the real one."]}, "run_times": {"this_property": ["Our DFT code, r²SCAN single point with Bader charges (13 atoms, 5×5×5 k-mesh): 15 s on 4 vCPUs (AMD EPYC)."]}}